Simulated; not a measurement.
{"formula": "NaH2PO4·H2O", "space_group": "Pna2_1", "property": "effective masses", "method": {"name": "r²SCAN without spin–orbit coupling or phonons, as the bare bands' conductivity masses, averaged over each edge's carriers at 300 K", "program": "The DFT code and BoltzTraP2 26.3.1", "known_error": "We have no test on bands as narrow as its holes', whose masses depend strongly on the functional, and whose real carriers often hop as small polarons, while in our tests the electrons' masses of 12 semiconductors were 8% off HSE06's."}, "notes": ["A carrier's mass is the harmonic mean over directions.", "The distance to the next band is the least at one k-point, among the states within 0.1 eV of the edge.", "Coordinates of k are in the reciprocal axes of the conventional cell.", "The remaining notes are on the crystal's structure and ground state.", "The gap in r²SCAN is typically 20 to 30% too narrow, by our tests."], "caution": "The crystal's structure or ground state is in some doubt; see the notes after the results.", "structure": {"cell": {"a": 7.567, "b": 7.823, "c": 7.344}, "sites": [["Na", "4a", 0.0015, 0.0154, 0], ["H", "4a", 0.0521, 0.3913, 0.0197], ["H", "4a", 0.1929, 0.7323, 0.7712], ["H", "4a", 0.2128, 0.6607, 0.1347], ["H", "4a", 0.2226, 0.4086, 0.2571], ["P", "4a", 0.1251, 0.3765, 0.7354], ["O", "4a", 0.0425, 0.5462, 0.1546], ["O", "4a", 0.076, 0.2984, 0.9281], ["O", "4a", 0.1657, 0.2119, 0.6195], ["O", "4a", 0.163, 0.8534, 0.7687], ["O", "4a", 0.2202, 0.9953, 0.2471]], "relaxed_in": "r²SCAN", "starting_structure": "a calculated one from the Materials Project"}, "values": {"electron_mass_mₑ": 0.54, "electron_masses_by_direction_mₑ": {"along a": 0.53, "along b": 0.53, "along c": 0.54}, "electron_density_of_states_mass_mₑ": 0.53, "effective_density_of_conduction_states_at_300_K_per_cm3": 9.7e+18, "conduction_bottom_at": "Γ", "distance_to_the_next_conduction_band_eV": 2.29, "hole_mass_mₑ": 16, "hole_masses_by_direction_mₑ": {"along a": 7.5, "along b": 32, "along c": 42}, "hole_density_of_states_mass_mₑ": 15, "effective_density_of_valence_states_at_300_K_per_cm3": 1.5e+21, "valence_top_at": "near k = (0, 0.26, 0)", "distance_to_the_next_valence_band_eV": 0.0}, "ground_state": {"method": "r²SCAN", "program": "dft", "energy_above_hull_meV_per_atom": 1, "magnetic_order": "none"}, "notes_on_the_results": {"notes": ["The valence band comes within 0.02 eV of its top at Γ too.", "The remaining notes are on the crystal's structure and ground state.", "Learned potentials relaxed some other structures of this formula and put them higher, and DFT didn't calculate them, so one may still be lower."]}, "run_times": {"this_property": ["r²SCAN single point with band energies, 5 runs (44 atoms, 3×3×3 k-mesh): from 18 s (bands at 35 k-points) to 80 s (bands at 320 k-points) on 16 vCPUs (AMD EPYC), summing to 4.0 min.", "r²SCAN single point with band energies (44 atoms, 3×3×3 k-mesh, bands at 1 k-point): 21 s on 4 vCPUs (AMD EPYC).", "BoltzTraP2, band interpolation and Boltzmann transport (44 atoms, 9 bands, 244 irreducible k-points): 5 s on 4 vCPUs (AMD EPYC).", "Together these used 66 vCPU-minutes."]}}